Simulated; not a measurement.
{"formula": "LaMoN3", "space_group": "Ama2", "property": "refractive index and optical absorption", "method": {"name": "r²SCAN by independent particles, moved to HSE06's gap, without excitons, local fields, phonons or spin–orbit coupling", "program": "dft", "known_error": "In our tests on 54 crystals with direct gaps over 1.2 eV, it missed the refractive index measured below the gap by 3% on average, while Abbe numbers were about a quarter too high, and absorption near the edge was often only half the measured."}, "notes": ["r²SCAN misplaces the f levels of La, so the transitions from or to them are unreliable.", "The onsets share the error of HSE06's gap. In our tests on 150 semiconductors to which it gave 1 to 4 eV, HSE06 missed the measured gap by 0.3 eV on average, and was up to about 1 eV too narrow in ionic ones.", "Coordinates of k are in the reciprocal axes of the conventional cell.", "The remaining notes are on the crystal's structure and ground state.", "The gap in r²SCAN is typically 20 to 30% too narrow, by our tests."], "caution": "Some of these results are doubtful; see the notes after them.", "structure": {"cell": {"a": 3.956, "b": 14.318, "c": 5.746}, "sites": [["La", "4b", 0.25, 0.1731, 0], ["Mo", "4b", 0.25, 0.4128, 0.0511], ["N", "4b", 0.25, 0.0564, 0.6167], ["N", "4b", 0.25, 0.3134, 0.251], ["N", "4b", 0.25, 0.3618, 0.7684]], "relaxed_in": "r²SCAN", "starting_structure": "a calculated one from the Materials Project"}, "values": {"refractive_index_at_long_wavelengths": 2.73, "electronic_permittivity": 7.44, "refractive_index_at_589_nm": 3.03, "refractive_index_at_589_nm_by_polarisation": {"along a": 3.22, "along b": 2.9, "along c": 2.96}, "birefringence_at_long_wavelengths": 0.143, "birefringence_at_589_nm": 0.319, "abbe_number": null, "onset_of_direct_absorption_at_1_per_μm_eV": 2.02, "onset_above_band_gap_eV": 0.18, "onset_of_direct_absorption_at_10_per_μm_eV": 2.91, "direct_absorption_at_589_nm_per_μm": 1.3, "efficiency_of_an_ideal_solar_cell_0.5_μm_thick_by_direct_absorption_percent": 19.4}, "ground_state": {"method": "r²SCAN", "program": "dft", "energy_above_hull_meV_per_atom": 18, "magnetic_order": "none"}, "notes_on_the_results": {"notes": ["Every transition is moved up by 0.64 eV, which makes the least direct gap 1.91 eV, as in HSE06. The band gap in HSE06 is 1.84 eV, and without phonons nothing is absorbed between the two.", "The transition across r²SCAN's least direct gap, at the zone-boundary point k = (0, 1, 0), is weak: its Kane energy 2|p|²/m is 0.56 eV, as a mean over polarisations (1.7 along a, 0.00 along b and 0.00 along c). The first transition at that point whose mean Kane energy is 1 eV or more lies 1.33 eV higher.", "Some polarisation reaches 1 per μm at 1.93 eV, and at 2.62 eV all of them do, a spread of 0.70 eV. By axis, it is first reached at 1.93 eV along a, 2.28 eV along b and 2.62 eV along c.", "Up to 9 eV, the mean ε₂, smoothed by 0.1 eV, has peaks of 9.0 at 4.7 eV and 8.3 at 6.4 eV.", "Light of 589 nm lies above the direct gap, so the index there is the real part of a complex one, which we haven't tested and which can change fast with the wavelength. The mean index rises by 0.2247 from 656 to 486 nm, for an Abbe number of 9.0, which doesn't count, since the crystal absorbs at or near those wavelengths.", "Sunlight (AM1.5G) offers 18.5 mA/cm² above the band gap of 1.84 eV, of which a film 500 nm thick on a mirror, with no reflection at its front, absorbs 13.7 by direct transitions. With only the radiative loss of a perfect absorber with that gap, a film's efficiency would be 19.4%.", "The remaining notes are on the crystal's structure and ground state.", "The crystal lies 18 meV per atom above another structure of this formula, one from the Materials Project in space group C2/c."]}, "run_times": {"this_property": ["HSE06 single point with band energies (10 atoms, 96 k-points, bands at 2 k-points): 23 s on 16 vCPUs (AMD EPYC).", "r²SCAN single point with independent-particle optics (10 atoms, 96 k-points, 48-point k-mesh for the optics, 108 bands, k·p interpolation between the k-points): 47 s on 4 vCPUs (AMD EPYC).", "r²SCAN single point with independent-particle optics (10 atoms, 96 k-points, 1 k-point for the optics, 48 empty bands): 20 s on 4 vCPUs (AMD EPYC).", "Together these used 11 vCPU-minutes."]}}